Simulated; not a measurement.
{"formula": "Ba2La2Bi2P", "space_group": "I4/mmm", "property": "orbital make-up of the electronic states", "method": {"name": "r²SCAN+rVV10, with Löwdin's projections of the states", "program": "our DFT code", "known_error": "In our tests on 61 crystals, our DFT code and VASP agreed within 0.05 eV on a centre and 1 point on a share nine times in ten, but another choice of orbitals often changes a share by 10 to 60% of itself, and typically moves a centre by 0.1 eV, or by 0.3 for an early metal's d and 0.7 for a metal's p."}, "notes": ["Our DFT code projects the states on free atoms' orbitals, made orthogonal by Löwdin's method, and our own script averages over energy, so counts and shares are approximate.", "A shell's centre is the mean energy of the middle 80% of its filled states, over all its element's atoms, and its marks are the means around their 10% and 90% points. Its count includes its share of the bonds, so a formally empty shell has one too.", "Densities of states are of both spins, and are converged to about 5%, except beside narrow peaks and in dips. Those at the Fermi level are averaged over about 0.1 eV, so beside a steep edge they take in its tail.", "The rest of the states lies in shells that aren't named, such as most elements' outer s, or in no orbital, as between the atoms. Most metals' empty p shells aren't projected on, so their neighbours' counts and shares take in part of that weight.", "The empty d shell of Ba is projected on for the shares, and not for the counts.", "The d shells of Ba and La are wide enough to take in part of the neighbours' states, so their weight in the filled states and at the Fermi level can be too high.", "The f shell of La is empty in the free atom, so its count is mixed in from other states, and its weight in the filled states and at the Fermi level depends much on the projection.", "These states are calculated without spin–orbit coupling, which would split Ba 5p and Bi 6p."], "values": {"filled_shells": {"Ba 5p": {"electrons_per_atom": 6.0, "centre_eV": -14.85, "lower_mark_eV": -14.9, "upper_mark_eV": -14.8}, "La 5d": {"electrons_per_atom": 2.1, "centre_eV": null, "lower_mark_eV": null, "upper_mark_eV": -0.6}, "La 4f": {"electrons_per_atom": 0.2, "centre_eV": -1.97, "lower_mark_eV": -4.7, "upper_mark_eV": -0.3}, "Bi 6s": {"electrons_per_atom": 1.8, "centre_eV": -10.73, "lower_mark_eV": -10.9, "upper_mark_eV": -10.6}, "Bi 6p": {"electrons_per_atom": 4.3, "centre_eV": -2.21, "lower_mark_eV": -3.0, "upper_mark_eV": -1.5}, "P 3p": {"electrons_per_atom": 3.9, "centre_eV": -2.99, "lower_mark_eV": -4.0, "upper_mark_eV": -1.9}}, "states_at_the_fermi_level_per_eV_per_atom": 0.64, "mean_states_per_eV_per_atom_in_ranges_from_the_fermi_level": {"−1.5 to 0 eV": 0.19, "−0.3 to 0 eV": 0.33, "0 to 0.3 eV": 0.7, "0 to 1.5 eV": 1.09}, "shares_at_the_fermi_level_percent": {"La 5d": 45, "Ba 5d": 39, "La 4f": 6, "Bi 6p": 3, "P 3p": 2, "the rest": 5}, "states_at_the_fermi_level_per_eV_per_atom_of_its_element": {"Ba 5d": 0.88, "La 5d": 1.01, "La 4f": 0.13, "Bi 6s": 0.007, "Bi 6p": 0.058, "P 3p": 0.069}}, "structure": {"cell": {"a": 5.548, "c": 18.037}, "sites": [["Ba", "4e", 0, 0, 0.1755], ["La", "4c", 0, 0.5, 0], ["Bi", "4e", 0, 0, 0.3741], ["P", "2a", 0, 0, 0]], "relaxed_in": "r²SCAN+rVV10", "starting_structure": "a calculated one from the Alexandria database"}, "ground_state": {"method": "r²SCAN+rVV10", "program": "our DFT code", "energy_above_hull_meV_per_atom": 121, "magnetic_order": "none"}, "notes_on_the_results": {"notes": ["Part of La 5d lies far down, among the s bands, which pull its lower mark down to −8.4 eV, and can pull its centre too, which comes out at −2.85 eV, so neither is given as a value.", "Energies are from the Fermi level, and states are counted down to −12 eV, or −17 for Ba 5p, La 5d, Bi 6s, Bi 6p and P 3p. A shell may have gaps between its marks, so its centre is a mean and needn't be a level. Weight in a distant band can pull a mark far out, and the centre too.", "Within 1.5 eV of the Fermi level the density of states, per eV and atom and averaged over about 0.1 eV, is highest (1.81) at the upper end of that range. Within 1.5 eV of the Fermi level it is lowest (0.022) at −0.90 eV."]}, "run_times": {"this_property": ["Our DFT code, r²SCAN+rVV10 single point with density of states, 2 runs (7 atoms, 7×7×7 k-mesh, 13×13×13 k-mesh for the density of states): 24 to 31 s each on 16 vCPUs (AMD EPYC).", "Of these, the runs added for the analysis of the shells (methods run: r²SCAN+rVV10) used 6.4 vCPU-minutes.", "Of these, the runs added for the analysis of the Fermi level (methods run: r²SCAN+rVV10) used 8.3 vCPU-minutes.", "A calculation may also rest on runs that weren't added for it."]}}